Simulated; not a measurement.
{"formula": "Cd2(C4O4)(OH)2", "space_group": "Pbca", "property": "spin–orbit splittings at the band edges", "method": {"name": "r²SCAN with spin–orbit coupling", "program": "dft", "known_error": "In our tests on 11 semiconductors with no atom heavier than tellurium, r²SCAN's split-off energies were typically 5% under the measured ones (in Carrier and Wei, arXiv:cond-mat/0403409), while its gaps are usually too narrow, and its spin splittings have had only one test against measurement (Sakano et al., arXiv:1205.3005)."}, "notes": ["The bands, and so the gap, were made self-consistent with spin–orbit coupling, with no atom moved.", "The crystal has an inversion, which with time reversal keeps every level twofold, so no band's spins are split.", "Coordinates of k are in the reciprocal axes of the conventional cell.", "The remaining notes are on the crystal's structure and ground state.", "The gap of an oxide of Zn, Cd, In or tetravalent Sn in r²SCAN+rVV10 is often half the real one."], "structure": {"cell": {"a": 5.797, "b": 15.785, "c": 6.858}, "sites": [["Cd", "8c", 0.0314, 0.1913, 0.1005], ["H", "8c", 0.2037, 0.6795, 0.7291], ["C", "8c", 0.0853, 0.0492, 0.4326], ["C", "8c", 0.1325, 0.541, 0.9603], ["O", "8c", 0.152, 0.7317, 0.6674], ["O", "8c", 0.1891, 0.1092, 0.3503], ["O", "8c", 0.2084, 0.0898, 0.9087]], "relaxed_in": "r²SCAN+rVV10", "starting_structure": "a measured one from the Crystallography Open Database"}, "values": {"r²SCAN_gap_without_the_coupling_eV": 2.49, "r²SCAN_gap_with_the_coupling_eV": 2.49, "valence_top_at": "near k = (0, 0, 0.42)", "conduction_bottom_at": "Γ", "valence_spin_splitting_meV": 0, "valence_spin_splitting_coefficient_α_eV_Å": 0, "conduction_spin_splitting_meV": 0, "conduction_spin_splitting_coefficient_α_eV_Å": 0}, "ground_state": {"method": "r²SCAN+rVV10", "program": "dft", "energy_above_hull_meV_per_atom": 245, "magnetic_order": "none"}, "notes_on_the_results": {"notes": ["Without the coupling, neither edge is a threefold level that lies clear of the other bands, so no split-off energy is given."]}, "run_times": {"this_property": ["r²SCAN single point (56 atoms, 18 k-points): 25 s on 4 vCPUs (AMD EPYC).", "r²SCAN single point (56 atoms, 72 k-points): 18 s on 16 vCPUs (AMD EPYC).", "r²SCAN single point with band energies, 2 runs (56 atoms, 18 k-points): 13 s (bands at 11 k-points) and 65 s (bands at 49 k-points) on 16 vCPUs.", "r²SCAN+SOC single point with band energies (56 atoms, 18 k-points, with a search for the band edges over many further k-points): 43 s on 16 vCPUs (AMD EPYC).", "Together these used 39 vCPU-minutes."]}}